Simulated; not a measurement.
{"formula": "LaZn5", "space_group": "P6/mmm", "property": "surface energy and work function", "of": {"face": "(1 0 -1 1)", "terminations": ["LaZn2, with Zn at 1.04 Å beneath it as cut", "Zn, with Zn at 0.52 Å and Zn at 1.04 Å beneath it as cut"]}, "method": {"name": "r²SCAN on a slab", "program": "dft", "known_error": "In our r²SCAN tests, work functions were 0.2 eV too low on average and up to 0.7 (37 faces of 16 crystals), and five elements' mean surface energies within 21% of measurement; compounds' are untested."}, "notes": ["The surface stress is rough: in our test on one face of a metal, it went from 0.8 to 1.9 N/m with the mesh and the thickness.", "The cut breaks 26.3 La–Zn (3.13 to 3.43 Å) and 26.3 Zn–Zn (2.62 to 3.13 Å) bonds per nm², for the two new faces together.", "The slab's two sides differ, so its energy and stress are their means, and any pair of numbers is in the order of the terminations.", "The slab is bare and stoichiometric. A learned potential (PET-OMat) chose its cut and starting positions, from which r²SCAN relaxed it, with its middle held. A reconstruction may have been missed, and no other thickness was tried."], "caution": "The crystal's structure or ground state is in some doubt; see the notes after the results.", "structure": {"cell": {"a": 5.423, "c": 4.205}, "sites": [["La", "1a", 0, 0, 0], ["Zn", "2c", "1/3", "2/3", 0], ["Zn", "3g", 0.5, 0, 0.5]], "relaxed_in": "r²SCAN", "starting_structure": "a measured one from the Crystallography Open Database", "slab": {"atoms": 30, "thickness_A": 15.7, "surface_cell": {"a": 5.42, "b": 6.86, "gamma": 66.7}}}, "values": {"mean_surface_energy_J_per_m2": 1.21, "work_function_eV": [3.25, 4.19], "mean_tensile_surface_stress_averaged_over_directions_N_per_m": 1.4, "outer_atoms_move_out_from_slab_middle_A": [{"Zn": -0.12, "La": -0.04}, {"Zn": -0.15}]}, "ground_state": {"method": "r²SCAN", "program": "dft", "energy_above_hull_meV_per_atom": 1, "magnetic_order": "none"}, "notes_on_the_results": {"notes": ["Another cut of this face gives 1.2 J/m², as the mean of its two sides.", "Another cut of this face gives 1.21 J/m².", "The remaining notes are on the crystal's structure and ground state.", "Learned potentials relaxed some other structures of this formula and put them higher, and DFT didn't calculate them, so one may still be lower."]}, "run_times": {"this_property": ["The learned potential PET-OMat, first guess at the structure, which DFT may not use (6 atoms): 7 s on 4 vCPUs (AMD EPYC).", "The learned potential PET-OMat, screening and relaxations of candidate slabs, 3 runs (at most 112 atoms): from 48 s (1 face) to 3.2 min (12 faces) on 16 vCPUs (AMD EPYC), summing to 4.9 min.", "r²SCAN relaxation in a fixed cell, 6 runs (cell with vacuum): from 23 s (24 atoms, 49 k-points, 4 steps) to 3.4 min (60 atoms, 24 k-points, 5 steps) on 16 vCPUs (AMD EPYC), summing to 8.7 min.", "r²SCAN single point, 8 runs: from 17 s (24 atoms, 100 k-points, cell with vacuum) to 8.9 min (60 atoms, 48 k-points, cell with vacuum) on 16 vCPUs (AMD EPYC), summing to 17 min.", "r²SCAN single point, 3 runs (6 atoms): from 15 s (1,600 k-points) to 45 s (2,100 k-points) on 4 vCPUs (AMD EPYC), summing to 93 s.", "Together these used 8.2 vCPU-hours.", "These runs were for 6 cuts of its faces together."]}}